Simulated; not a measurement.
{"formula": "Na3In3HfS8", "space_group": "R-3m", "property": "relaxed structure and formation energy", "method": {"name": "r²SCAN", "program": "dft", "known_error": "On compounds other than oxides and halides in our tests, it missed measured formation enthalpies by 0.06 eV per atom and volumes by 1.6% on average. Its competing phases and elements may have used any of our builds. Put on one zero, their energies agreed within 0.13 meV per atom in nine of ten, but about one magnetic run in fifty ended in another state."}, "notes": ["A learned potential took the relaxation's first steps, and DFT finished it. No distortion of lower symmetry was looked for, except any that an order of spins or orbitals brings, so the crystal may be unstable against one.", "The values with spin–orbit coupling rest on a further run, with no atom moved. All the others leave it out.", "The hull is built from a list of measured and predicted phases of these elements, in the same method. Most of those were relaxed by a learned potential and then loosely by DFT, which in a few left the potential's cell as it was.", "In our tests the cohesive energies of 22 transition metals missed by 0.4 eV per atom on average, and a compound carries its elements' errors in proportion.", "A label such as S1 counts that element's sites, in the structure's order.", "Our list of phases has no other structure of this formula, so none was compared.", "The gap in r²SCAN is typically 20 to 30% too narrow, by our tests."], "structure": {"cell": {"a": 7.567, "c": 20.177}, "sites": [["Na", "9d", 0.5, 0, 0.5], ["In", "9e", 0.5, 0, 0], ["Hf", "3a", 0, 0, 0], ["S", "6c", 0, 0, 0.2621], ["S", "18h", 0.1618, 0.8382, 0.0723]], "relaxed_in": "r²SCAN", "before_relaxation": {"source": "a calculated one from the Alexandria database", "space_group": "R-3m", "cell": {"a": 7.609, "c": 20.47}, "sites": [["Na", "9d", 0.5, 0, 0.5], ["In", "9e", 0.5, 0, 0], ["Hf", "3a", 0, 0, 0], ["S", "6c", 0, 0, 0.2626], ["S", "18h", 0.161, 0.839, 0.0719]]}}, "values": {"formation_energy_eV_per_atom": -1.227, "energy_above_hull_meV_per_atom": 19, "cohesive_energy_eV_per_atom": 3.92, "band_gap_eV": 1.87, "gap_is_direct": false, "least_direct_gap_eV": 1.97, "density_g_per_cm3": 4.22, "volume_Å3_per_atom": 22.23, "magnetic_order": "none", "formation_energy_with_spin_orbit_eV_per_atom": -1.226, "band_gap_with_spin_orbit_eV": 1.86, "least_direct_gap_with_spin_orbit_eV": 1.91, "dimensions_of_bonding": 3, "is_polar": false, "nearest_neighbours_Å": {"Hf–S": 2.57, "In–S": 2.61, "Na–S": 2.87}, "neighbours": {"Na": "6 S (4 at 2.87 and 2 at 2.91 Å) [NaS₆ octahedron, angles 79 to 101°]", "In": "6 S (2 at 2.61 and 4 at 2.65 Å) [InS₆ octahedron, angles 86 to 94°]", "Hf": "6 S at 2.57 Å [HfS₆ octahedron]", "S1": "3 In at 2.61 Å and 3 Na at 2.91 Å", "S2": "1 Hf at 2.57 Å, 2 In at 2.65 Å and 2 Na at 2.87 Å"}, "shortest_distances_of_other_pairs_Å": {"Na–Na": 3.78, "In–In": 3.78, "In–Hf": 3.78}, "lowest_mixture_of_other_formulas": [{"formula": "NaInS2", "space_group": "R-3m", "share_of_atoms": 0.8, "formation_energy_eV_per_atom": -1.107, "structure_is_from": "the Materials Project"}, {"formula": "HfS2", "space_group": "P-3m1", "share_of_atoms": 0.2, "formation_energy_eV_per_atom": -1.804, "structure_is_from": "the Materials Project"}], "energy_above_that_mixture_meV_per_atom": 19}, "notes_on_the_results": {"notes": ["Through its 6 S, Na shares edges with 4 Na, 4 In and 2 Hf, and corners with 6 In. Through its 6 S, In shares edges with 4 Na, 4 In and 2 Hf, and corners with 6 Na. Through its 6 S, Hf shares edges with 6 Na and 6 In.", "The formation energy is relative to bcc Na, tetragonal In, hcp Hf and orthorhombic S₈.", "No moments survive from a start with parallel spins.", "The band gap is indirect, from a point near k = (0.32, 0, 0.47) to Γ. The least direct gap lies at a point near k = (0.03, 0, 0.14). Here k is in the reciprocal axes of the conventional cell."]}, "run_times": {"relaxation_and_ground_state": ["The learned potential PET-MAD, first guess at the structure, which DFT may not use (15 atoms): 9 s on 4 vCPUs (AMD EPYC).", "r²SCAN single point, 3 runs (15 atoms): from 5 s (25 k-points) to 22 s (3×3×3 k-mesh, spin-polarised) on 4 vCPUs (Intel Xeon), summing to 38 s.", "r²SCAN relaxation (15 atoms, 3×3×3 k-mesh, 4 steps): 10 s on 4 vCPUs (Intel Xeon).", "r²SCAN single point with band energies, 3 runs (15 atoms, 3×3×3 k-mesh): from 7 s (bands at 10 k-points) to 17 s (bands at 20 k-points) on 4 vCPUs (Intel Xeon), summing to 39 s.", "r²SCAN+SOC single point with band energies (15 atoms, 25 k-points, bands at 11 k-points): 13 s on 16 vCPUs (AMD EPYC).", "Together these used 9.9 vCPU-minutes."]}}